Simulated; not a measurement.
{"formula": "Sr2Rh4AuSb3", "space_group": "P-4m2", "property": "magnetic ground state among collinear orders", "method": {"name": "r²SCAN", "program": "dft", "known_error": "On metals with no moment on V to Ni or in an f shell in our tests, it told rightly whether a magnet has a net moment or is an antiferromagnet in 4 of 7, gave moments to 7 of 18 that have no magnetic order, and made weak magnets' moments several times too large. Its competing phases and elements may have used any of our builds. Put on one zero, their energies agreed within 0.13 meV per atom in nine of ten, but about one magnetic run in fifty ended in another state."}, "notes": ["The moments are spins alone, and a site's is that within a sphere whose radius is about 0.4 of its atom's shortest bond.", "A label such as Rh1 counts that element's sites, in the structure's order.", "The values with spin–orbit coupling rest on a further run, with no atom moved and the spins started along c. All the others leave it out."], "caution": "Some of these results are doubtful; see the notes after them.", "values": {"magnetic_order": "antiferromagnetic", "kind_of_order_is_decided_in_this_method": false, "net_moment_μB_per_formula_unit": 0.0, "site_moments_μB": {"Rh1": [0.18, -0.18], "Rh2": [0.19, -0.19]}, "with_spin_orbit": {"sizes_of_spin_moments_μB": {"Rh": {"from": 0.0, "to": 0.2}}}, "without_it_on_the_same_k_points": {"sizes_of_spin_moments_μB": {"Rh": {"from": 0.0, "to": 0.21}}}, "list_of_orders": [{"order": "the ground state's order (spins opposed in all of the Rh1–Rh1 pairs at 10.61 Å)", "energy_meV_per_magnetic_atom": -0.6}, {"order": "parallel spins", "energy_meV_per_magnetic_atom": 0}, {"order": "no moments", "energy_meV_per_magnetic_atom": 3.1}]}, "structure": {"cell": {"a": 4.521, "c": 10.606}, "sites": [["Sr", "2g", 0, 0.5, 0.2563], ["Rh", "1a", 0, 0, 0], ["Rh", "1b", 0.5, 0.5, 0], ["Rh", "2g", 0, 0.5, 0.6303], ["Au", "1c", 0.5, 0.5, 0.5], ["Sb", "1d", 0, 0, 0.5], ["Sb", "2g", 0, 0.5, 0.8712]], "relaxed_in": "r²SCAN", "starting_structure": "a calculated one from the Alexandria database"}, "ground_state": {"method": "r²SCAN", "program": "dft", "energy_above_hull_meV_per_atom": 31}, "notes_on_the_results": {"notes": ["By their coarse meshes of k-points, the list's energies can be several meV off.", "The magnetic order is undecided, since the lowest states are too close to rank with confidence. One of them has a net moment of 0.4 μB per formula unit, and the values are for another. Spins are parallel out to 10.11 Å, and opposed in all of the Rh1–Rh1 pairs at 10.61 Å and in all of the Rh2–Rh2 pairs at 10.61 Å. The spins form alternating (001) layers, 10.6 Å apart. DFT often gives a metal weak moments that the real one lacks, so this one's may not be real.", "This is the lowest state found from 11 collinear starts. The list's distances and energies, per magnetic atom, are from rougher runs with fewer k-points, on the structure relaxed from parallel spins. With the full k-points, and relaxed only where that promised a gain, this state lies 0.6 meV per magnetic atom below parallel spins. Relaxing this order promised next to no gain, so its structure is the one to which the parallel start relaxed. The atoms that count as magnetic here are half of the Rh."]}}